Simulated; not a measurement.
{"formula": "C10H8N2O2S2Sn", "space_group": "P-1", "property": "band gap", "method": {"name": "HSE06, without phonons or spin–orbit coupling, but for the values that name the coupling", "program": "dft", "known_error": ""}, "notes": ["HSE06's band edges were sought on its k-mesh, at points where the ground state's bands lie at or near their edges, and where its own levels pointed to a narrower gap. So a place that symmetry doesn't fix is usually taken from those bands, and is only rough.", "The change that spin–orbit coupling makes to the gap is from HSE06 made self-consistent with it.", "Coordinates of k are in the reciprocal axes of the conventional cell."], "values": {"band_gap_eV": 3.33, "gap_type": "indirect", "valence_top_at": "near k = (0.46, 0.26, −0.08)", "conduction_bottom_at": "zone-boundary point k = (0, 0.5, −0.5)", "least_direct_gap_eV": 3.45, "least_direct_gap_at": "near k = (0.12, 0.44, −0.27)", "band_gap_with_spin_orbit_eV": 3.33, "least_direct_gap_with_spin_orbit_eV": 3.45}, "structure": {"cell": {"a": 7.351, "b": 7.522, "c": 11.357, "alpha": 87.73, "beta": 73.79, "gamma": 79.86}, "sites": [["N", "2i", 0.013, -0.001, 0.1429], ["N", "2i", 0.2734, 0.3761, 0.6183], ["H", "2i", 0.0479, 0.2579, 0.8332], ["H", "2i", 0.1883, 0.335, 0.3035], ["H", "2i", 0.2183, 0.6302, 0.3795], ["H", "2i", 0.2184, 0.0608, 0.4376], ["H", "2i", 0.2783, 0.1039, 0.6413], ["H", "2i", 0.2901, 0.6033, 0.1647], ["H", "2i", 0.4294, 0.1379, 0.1164], ["H", "2i", 0.4686, 0.1885, 0.8523], ["Sn", "2i", 0.2954, 0.6445, 0.8234], ["C", "2i", 0.0664, 0.8195, 0.1569], ["C", "2i", 0.1418, 0.116, 0.1242], ["C", "2i", 0.2149, 0.3449, 0.392], ["C", "2i", 0.2304, 0.5095, 0.4337], ["C", "2i", 0.2293, 0.1933, 0.4659], ["C", "2i", 0.252, 0.748, 0.1566], ["C", "2i", 0.258, 0.529, 0.5493], ["C", "2i", 0.26, 0.2127, 0.5781], ["C", "2i", 0.3287, 0.0449, 0.1287], ["C", "2i", 0.3854, 0.863, 0.1448], ["O", "2i", 0.1686, 0.9428, 0.8568], ["O", "2i", 0.3062, 0.3819, 0.7271], ["S", "2i", 0.0744, 0.3401, 0.093], ["S", "2i", 0.268, 0.7344, 0.6053]], "relaxed_in": "r²SCAN+rVV10", "starting_structure": "a measured one from the Crystallography Open Database"}, "ground_state": {"method": "r²SCAN+rVV10", "program": "dft", "energy_above_hull_meV_per_atom": 358, "band_gap_eV": 2.63, "band_gap_with_spin_orbit_eV": 2.63, "magnetic_order": "none"}, "run_times": {"this_property": ["HSE06 single point with band energies (50 atoms, 18 k-points, bands at 8 k-points): 43 s on 32 vCPUs (Intel Xeon).", "HSE06 single point with band energies (50 atoms, 12 k-points, bands at 3 k-points): 39 s on 16 vCPUs (Intel Xeon).", "HSE06+SOC single point with band energies (50 atoms, 12 k-points, bands at 3 k-points): 4.6 min on 32 vCPUs (Intel Xeon).", "Together these used 3.0 vCPU-hours."]}}